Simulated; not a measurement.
{"film": "amorphous Si₂N₂O", "gas": "Ne", "method": "Plane-wave PAW DFT in VASP 6.6.1, at Γ, in fixed periodic cells with one neutral molecule or atom of the gas. The learned potential PET-MAD-S 1.6, with D3, proposed the sites and paths, and chose the optimiser's steps. Any structure here was then relaxed on r²SCAN+rVV10's own forces, with a cutoff of 400 eV and VASP's standard PAW datasets for most non-metals. Those settings also gave the vibrations, and leave multiple bonds such as N₂'s about 1% too long. Energies are single points at those structures, with more accurate datasets and a cutoff of 600 eV, in r²SCAN+rVV10, rev-vdW-DF2, PBE0-D3(BJ) and r²SCAN. The last lacks long-range dispersion, and any of them may prefer another site or path than the first's. Spin is assumed to be absent. Energies have no zero-point or thermal term, unless they say so.", "cells": "The film is modelled by 6 periodic cells, with no surface, which were chosen from 32 for a low energy, a wide gap and few dangling bonds. First the learned potential PET-MAD-S 1.6 quenched 1 from the melt at a median of about 60 K/ps, with springs to keep hot anions from pairing; learned NEP potentials quenched 5 from the melt at a median of about 4 K/ps and a chosen density, with springs against gas molecules, and the learned PET-MAD-S 1.6 annealed those. r²SCAN, in an earlier build of our DFT code, then aged each by keeping whichever of over 100 local disturbances lowered it, and r²SCAN+rVV10 relaxed it to zero stress. This case tried 5 of them, with their atoms relaxed again in VASP.", "check_against_measurements": "This case has no verdict of its own. r²SCAN+rVV10's medians, with zero-point energy, were compared with measurements by marks that were set beforehand. For He, Ne, H₂, O₂, Ar and N₂ in plain, melt-quenched amorphous SiO₂ they're 0.07 eV from silica glass's heats of solution on average, and five bind too strongly. That passes the mark of 0.1 eV, but is 64% of their mean size, so it shows little more than that they're small. SiO₂ of ordinary density that was built by bond switching does the same.", "known_errors": "These are in r²SCAN+rVV10, with percentages of the values' mean size. A case's cells scatter by 0.12 eV (33%) on average, as a standard deviation, so a median of five is itself rough. In cells of 22 films, nearly all of light elements, eight k-points, relaxing at the final settings, or single points in a second code (our DFT code) each moved the value by at most 0.006 eV (under 2%) on average, as did eight copies of the cell with one molecule, in the learned potential. A harder search from another seed found a site more than 0.05 eV lower in 1 of 30 cells, by 0.38 eV (57% of that one).", "film_alone": {"atoms_in_a_cell": {"N": 44, "O": 22, "Si": 44}, "density_g_per_cm3": 2.83, "median_gap_at_Γ_eV": {"r²SCAN+rVV10": 3.74, "rev-vdW-DF2": 3.25, "PBE0-D3(BJ)": 5.47, "r²SCAN": 3.81}}, "definitions": "A cell's energy of solution is that of moving one molecule or atom from the vacuum to the lowest site found in that cell, and is negative where it binds. The gas has to stay whole, with no new covalent bond, though it may bind to a metal's ion, and H₂O, NH₃, HF and H₂ to any cation. The potential relaxed it from dozens of starts in each cell, and r²SCAN+rVV10 from the lowest few of those. A real film also has rare sites that cells so small lack, which could hold the first of a gas more tightly. The gas's vibrations are harmonic, with the film held. One whose force constant is negative or under 0.05 eV/Å² is listed as soft, and is raised to that wherever it's used. The film's strain energy is that of its atoms as they stand, with the gas taken away, minus the relaxed film's. Two of the film's atoms count as bonded up to 0.33 Å beyond their covalent radii's sum, but not a metal to a metal, Si or Ge, nor two cations that only share an edge. A bond is listed as broken or made only if their distance also changes by more than 0.5 Å.", "cells_with_a_value": 5, "median_energy_of_solution_eV": {"r²SCAN+rVV10": -0.09, "rev-vdW-DF2": 0.01, "PBE0-D3(BJ)": 0.02, "r²SCAN": 0.04}, "methods_with_dispersion_agree": {"on_the_sign": false, "spread_eV": 0.11, "as_a_percent_of_r²SCAN+rVV10's": 122}, "r²SCAN+rVV10's_median_with_the_gas's_zero-point_energy_eV": -0.07, "by_cell": {"cell 1": {"energy_above_the_free_gas_eV": {"r²SCAN+rVV10": -0.15, "rev-vdW-DF2": -0.05, "PBE0-D3(BJ)": -0.02, "r²SCAN": -0.01}, "r²SCAN+rVV10": {"zero-point_energy_above_the_free_gas's_eV": 0.02, "gas's_wavenumbers_per_cm": [80, 110, 120], "nearest_contacts_Å": "Ne···O 2.76, Ne···O 2.79, Ne···O 2.81, Ne···O 2.94, Ne···Si 3.04, Ne···N 3.08", "gas's_Bader_charge": -0.02, "from_its_centre_to_the_untouched_film's_nearest_atom_Å": 2.74, "film's_largest_move_Å": "O 0.02", "film's_strain_energy_eV": 0.0, "film's_bonds_changed": "none", "film's_atoms_within_4_Å_of_that_centre": "O -2.07 1.82 0.22; O -0.22 -1.58 -2.29; O -1.69 -1.94 1.14; O 2.34 0.94 1.51; Si 2.49 1.74 0.12; N 2.77 0.64 -1.18; O -0.07 2.08 2.34; Si -1.37 2.56 1.49; N 1.37 2.95 -0.40; N 2.83 -1.56 0.53; N 0.76 -2.16 2.42; Si 1.06 -2.54 -2.00; N 0.99 -3.23 -0.45; Si 1.72 -2.77 1.05; O -0.89 2.88 -1.88; Si 3.15 -0.44 1.77; Si -0.95 -2.52 2.48; Si 3.42 -1.00 -1.04; Si -0.14 3.72 -0.70; N 2.52 -1.76 -2.29; N -2.96 -2.02 -1.36; Si -1.69 -2.20 -2.66; Si -2.91 -2.67 0.32; N -3.96 0.09 0.09"}}, "cell 2": {"energy_above_the_free_gas_eV": {"r²SCAN+rVV10": -0.05, "rev-vdW-DF2": 0.07, "PBE0-D3(BJ)": 0.09, "r²SCAN": 0.09}, "r²SCAN+rVV10": {"zero-point_energy_above_the_free_gas's_eV": 0.02, "gas's_wavenumbers_per_cm": [100, 130, 170], "nearest_contacts_Å": "Ne···O 2.62, Ne···O 2.64, Ne···O 2.65, Ne···N 2.92, Ne···N 3.09, Ne···N 3.09", "gas's_Bader_charge": -0.03, "from_its_centre_to_the_untouched_film's_nearest_atom_Å": 2.56, "film's_largest_move_Å": "O 0.06", "film's_strain_energy_eV": 0.01, "film's_bonds_changed": "none", "film's_atoms_within_4_Å_of_that_centre": "O -2.09 1.08 1.13; O 1.45 -0.78 2.07; O 0.64 -0.65 -2.49; N -0.83 -2.60 -1.03; N -0.13 1.88 -2.46; N 2.38 1.77 -0.90; N 0.15 3.17 0.11; Si 0.37 -2.23 -2.23; Si 1.03 2.70 -1.38; O -2.85 -1.47 0.87; Si -2.72 -0.18 1.91; Si 1.62 0.64 2.84; N 2.13 1.88 1.80; N 1.54 -2.83 -1.10; Si 0.69 2.81 1.82; Si 0.28 -3.44 0.01; N 0.10 1.54 3.09; O -2.62 -0.85 -2.11; Si 0.48 0.61 -3.51; Si -2.88 2.19 0.24; N -2.87 1.74 -1.43; Si -2.35 -2.42 -1.68; Si 1.60 -2.30 2.64; N 0.68 -3.39 1.72; N -1.86 -0.47 3.36; Si 3.29 2.01 0.56; Si -1.67 2.62 -2.37"}}, "cell 3": {"energy_above_the_free_gas_eV": {"r²SCAN+rVV10": -0.09, "rev-vdW-DF2": 0.01, "PBE0-D3(BJ)": 0.02, "r²SCAN": 0.04}, "r²SCAN+rVV10": {"zero-point_energy_above_the_free_gas's_eV": 0.02, "gas's_wavenumbers_per_cm": [50, 100, 160], "nearest_contacts_Å": "Ne···N 2.76, Ne···N 2.80, Ne···O 2.84, Ne···O 2.90, Ne···O 3.07, Ne···Si 3.15", "gas's_Bader_charge": -0.03, "from_its_centre_to_the_untouched_film's_nearest_atom_Å": 2.73, "film's_largest_move_Å": "O 0.04", "film's_strain_energy_eV": 0.0, "film's_bonds_changed": "none", "film's_atoms_within_4_Å_of_that_centre": "N -0.77 2.64 0.16; N -1.19 -2.50 0.43; O 2.61 -1.06 0.35; O 1.62 -1.65 -1.75; O -0.82 -1.84 -2.31; Si -1.81 -2.32 -1.12; N 2.63 1.09 -1.41; Si 2.11 -0.23 -2.37; N -0.28 -1.12 3.10; Si -1.26 -2.22 2.16; N -1.71 1.53 2.63; Si -0.87 2.79 1.91; Si 2.53 -2.35 -0.58; Si -2.38 2.58 -0.56; N 2.08 0.43 2.86; Si 3.10 -0.44 1.76; Si 0.54 3.64 -0.46; N 1.17 0.78 -3.45; N -3.12 1.38 -1.55; N -3.78 0.02 0.71; Si -1.10 0.33 3.67; Si 1.41 -1.02 3.53; N 0.70 2.95 2.53; Si 1.99 2.14 -2.68"}}, "cell 4": {"energy_above_the_free_gas_eV": {"r²SCAN+rVV10": 0.06, "rev-vdW-DF2": 0.24, "PBE0-D3(BJ)": 0.2, "r²SCAN": 0.2}, "r²SCAN+rVV10": {"zero-point_energy_above_the_free_gas's_eV": 0.03, "gas's_wavenumbers_per_cm": [70, 150, 210], "nearest_contacts_Å": "Ne···O 2.51, Ne···O 2.57, Ne···O 2.58, Ne···Si 2.68, Ne···O 2.70, Ne···N 2.98", "gas's_Bader_charge": -0.03, "from_its_centre_to_the_untouched_film's_nearest_atom_Å": 2.45, "film's_largest_move_Å": "O 0.07", "film's_strain_energy_eV": 0.03, "film's_bonds_changed": "none", "film's_atoms_within_4_Å_of_that_centre": "O 0.53 -1.49 -1.96; O -0.41 1.98 1.59; O -1.99 -1.36 0.91; Si 1.20 1.98 1.34; O 2.04 0.66 1.64; N 0.09 1.03 -2.79; N 1.53 2.63 -0.27; Si 1.43 2.03 -1.84; Si 1.31 -0.40 -2.83; Si -1.06 -2.60 1.44; N -2.44 -0.60 -1.92; O 0.08 -3.16 0.46; Si -1.67 0.70 -2.81; N -0.14 -1.96 2.72; N 2.52 0.70 -2.28; Si 0.39 -3.26 -1.96; Si -3.56 -1.00 1.06; N -2.79 1.83 -2.09"}}, "cell 5": {"energy_above_the_free_gas_eV": {"r²SCAN+rVV10": -0.19, "rev-vdW-DF2": -0.14, "PBE0-D3(BJ)": -0.11, "r²SCAN": -0.08}, "r²SCAN+rVV10": {"zero-point_energy_above_the_free_gas's_eV": 0.01, "gas's_wavenumbers_per_cm": [30, 40, 70], "nearest_contacts_Å": "Ne···O 3.19, Ne···O 3.23, Ne···O 3.28, Ne···N 3.29, Ne···O 3.29, Ne···Si 3.30", "gas's_Bader_charge": -0.02, "from_its_centre_to_the_untouched_film's_nearest_atom_Å": 3.19, "film's_largest_move_Å": "O 0.00", "film's_strain_energy_eV": 0.0, "film's_bonds_changed": "none", "film's_atoms_within_4_Å_of_that_centre": "O -0.58 -2.98 0.96; O -3.01 -0.85 0.82; O 1.42 0.89 2.82; N -0.48 -1.02 3.09; O 1.75 -2.13 1.81; Si 0.18 -2.38 2.28; N 1.14 -0.21 -3.13; N -1.27 -0.76 -3.09; Si -0.04 0.64 3.46; N -3.18 0.43 -1.49; O -1.05 1.79 2.89; N 3.36 1.32 0.68; Si 0.20 -1.69 -3.27; Si -2.73 -1.07 -2.23; N 2.34 -2.77 -0.85; N -1.10 2.03 -2.95; Si -0.31 0.65 -3.69; O -2.68 -2.44 -1.35; O 0.72 3.50 -1.51; Si -3.88 0.38 0.11; Si 2.98 1.05 2.37"}}}, "run_times": ["r²SCAN+rVV10 relaxation and vibrations of the free gas, in VASP (1 atoms): 50 s on 16 vCPUs (AMD EPYC).", "single points in r²SCAN+rVV10, then rev-vdW-DF2, then r²SCAN, then PBE0-D3(BJ), in VASP, 16 runs (1 to 111 atoms): 209 to 1,944 s each on 16 vCPUs (AMD EPYC, Intel Xeon).", "r²SCAN+rVV10 relaxation of the film alone, in VASP, 7 runs (110 atoms): 142 to 251 s each on 16 vCPUs (AMD EPYC, Intel Xeon).", "the search for sites and paths with the learned potential PET-MAD-S 1.6, 5 runs (111 atoms): 1,232 to 2,237 s each on 16 vCPUs (AMD EPYC).", "r²SCAN+rVV10 relaxation of the gas at a site, in VASP, 18 runs (111 atoms): 123 to 533 s each on 16 vCPUs (AMD EPYC, Intel Xeon).", "r²SCAN+rVV10 search for the saddle at a top, in VASP, 19 runs (111 atoms): 278 to 570 s each on 16 vCPUs (AMD EPYC, Intel Xeon).", "r²SCAN+rVV10 relaxations from both sides of the highest top, in VASP, 5 runs (111 atoms): 778 to 2,064 s each on 16 vCPUs (AMD EPYC).", "single points in r²SCAN+rVV10, in VASP, 10 runs (110 atoms): 161 to 368 s each on 16 vCPUs (AMD EPYC, Intel Xeon).", "r²SCAN+rVV10 vibrations of the gas in the held film, in VASP, 10 runs (111 atoms): 312 to 556 s each on 16 vCPUs (AMD EPYC, Intel Xeon)."]}